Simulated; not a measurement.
{"formula": "SrAu2Al2", "space_group": "P4/nmm", "property": "shifts of the vibrations at Γ with pressure", "method": {"name": "harmonic modes at Γ, from force constants by perturbation theory in r²SCAN, in cells with 2% less and more volume, with the shape and atoms relaxed", "program": "The DFT code, with our own scripts for the modes and their slopes", "known_error": "In our only test on a metal, Sb, the slope was nearly twice the measured one, while in 14 insulators without moments, half of 62 measured slopes, all under 10 cm⁻¹ per GPa, were met within 0.4."}, "notes": ["A Grüneisen parameter is −d ln ν/d ln V, and a slope is that times the frequency over the bulk modulus, both at zero pressure and 0 K.", "Under 50 cm⁻¹ neither a Grüneisen parameter nor a slope counts as a value, since a small error in the forces can change them much.", "In our tests, two codes' Grüneisen parameters differed by up to 0.15 for lines above 170 cm⁻¹, and mostly by up to 0.4 for those from 90 to 150, and none under 90 was compared. For a line near 90 cm⁻¹ that pressure softens fast, they were −5.9 and −4.4.", "In our tests on 20 non-magnetic metals in r²SCAN, 1.5 times the k-points along each axis changed the highest line's Grüneisen parameter by 3% or less in 18, and by 10 and 14% in the other two.", "The k-points can move a metal's low modes far: in our tests a denser mesh raised one by half in one metal, and made a large imaginary one real in another.", "The values leave out spin–orbit coupling.", "The remaining notes are on the crystal's structure and ground state.", "A real form can lie above another if it is made at high pressure or temperature. DFT can also misrank two forms, as r²SCAN puts rutile above anatase, and hcp Co above bcc."], "caution": "Some of these results are doubtful; see the notes after them.", "structure": {"origin_choice": 2, "cell": {"a": 4.486, "c": 10.556}, "sites": [["Sr", "2c", 0.25, 0.25, 0.2491], ["Au", "2a", 0.75, 0.25, 0], ["Au", "2c", 0.25, 0.25, 0.6295], ["Al", "2b", 0.75, 0.25, 0.5], ["Al", "2c", 0.25, 0.25, 0.8753]], "relaxed_in": "r²SCAN", "starting_structure": "a calculated one from the Materials Project"}, "values": {"highest_mode_slope_cm-1_per_GPa": 9.6, "highest_mode_gruneisen_parameter": 2.8, "least_gruneisen_parameter_of_modes_from_50_cm-1": 1.3, "modes": [{"frequency_cm-1": 47, "symmetry": "Eg", "allowed_in": "Raman", "gruneisen_parameter": null, "slope_cm-1_per_GPa": null, "kinetic_energy_and_motion": "Au 88%"}, {"frequency_cm-1": 53, "symmetry": "Eu", "allowed_in": "infrared", "gruneisen_parameter": 1.4, "slope_cm-1_per_GPa": 0.9, "kinetic_energy_and_motion": "Au 93%"}, {"frequency_cm-1": 68, "symmetry": "B1g", "allowed_in": "Raman", "gruneisen_parameter": 2.3, "slope_cm-1_per_GPa": 1.9, "kinetic_energy_and_motion": "Au 100%"}, {"frequency_cm-1": 71, "symmetry": "Eg", "allowed_in": "Raman", "gruneisen_parameter": 1.3, "slope_cm-1_per_GPa": 1.1, "kinetic_energy_and_motion": "Au 95%"}, {"frequency_cm-1": 88, "symmetry": "A2u", "allowed_in": "infrared", "gruneisen_parameter": 2.5, "slope_cm-1_per_GPa": 2.6, "kinetic_energy_and_motion": "Au 97%"}, {"frequency_cm-1": 93, "symmetry": "A1g", "allowed_in": "Raman", "gruneisen_parameter": 2.2, "slope_cm-1_per_GPa": 2.5, "kinetic_energy_and_motion": "Au 98%"}, {"frequency_cm-1": 103, "symmetry": "Eg", "allowed_in": "Raman", "gruneisen_parameter": 2.1, "slope_cm-1_per_GPa": 2.6, "kinetic_energy_and_motion": "Sr 94%"}, {"frequency_cm-1": 111, "symmetry": "Eu", "allowed_in": "infrared", "gruneisen_parameter": 2.3, "slope_cm-1_per_GPa": 3.1, "kinetic_energy_and_motion": "Sr 80%, Au 20%"}, {"frequency_cm-1": 113, "symmetry": "A2u", "allowed_in": "infrared", "gruneisen_parameter": 2.1, "slope_cm-1_per_GPa": 2.9, "kinetic_energy_and_motion": "Sr 77%, Au 20%"}, {"frequency_cm-1": 118, "symmetry": "A1g", "allowed_in": "Raman", "gruneisen_parameter": 1.9, "slope_cm-1_per_GPa": 2.7, "kinetic_energy_and_motion": "Sr 100%"}, {"frequency_cm-1": 218, "symmetry": "B1g", "allowed_in": "Raman", "gruneisen_parameter": 1.7, "slope_cm-1_per_GPa": 4.5, "kinetic_energy_and_motion": "Al 100%"}, {"frequency_cm-1": 223, "symmetry": "Eu", "allowed_in": "infrared", "gruneisen_parameter": 1.95, "slope_cm-1_per_GPa": 5.3, "kinetic_energy_and_motion": "Al 91%"}, {"frequency_cm-1": 229, "symmetry": "A2u", "allowed_in": "infrared", "gruneisen_parameter": 1.79, "slope_cm-1_per_GPa": 5.0, "kinetic_energy_and_motion": "Al 91%"}, {"frequency_cm-1": 251, "symmetry": "Eg", "allowed_in": "Raman", "gruneisen_parameter": 2.06, "slope_cm-1_per_GPa": 6.3, "kinetic_energy_and_motion": "Al 93%"}, {"frequency_cm-1": 254, "symmetry": "Eu", "allowed_in": "infrared", "gruneisen_parameter": 1.6, "slope_cm-1_per_GPa": 5.0, "kinetic_energy_and_motion": "Al 92%"}, {"frequency_cm-1": 265, "symmetry": "A2u", "allowed_in": "infrared", "gruneisen_parameter": 2.63, "slope_cm-1_per_GPa": 8.5, "kinetic_energy_and_motion": "Al 94%"}, {"frequency_cm-1": 267, "symmetry": "Eg", "allowed_in": "Raman", "gruneisen_parameter": 1.53, "slope_cm-1_per_GPa": 5.0, "kinetic_energy_and_motion": "Al 90%"}, {"frequency_cm-1": 281, "symmetry": "A1g", "allowed_in": "Raman", "gruneisen_parameter": 2.8, "slope_cm-1_per_GPa": 9.6, "kinetic_energy_and_motion": "Al 98%"}], "bulk_modulus_GPa": 82, "percent_change_of_axes_for_1_percent_of_volume": {"a": 0.37, "c": 0.26}}, "ground_state": {"method": "r²SCAN", "program": "dft", "energy_above_hull_meV_per_atom": 8, "magnetic_order": "none"}, "notes_on_the_results": {"notes": ["If it's really a metal, free electrons largely hide the infrared lines.", "A separate calculation of its harmonic spectrum, by frozen waves, found no imaginary mode at its own wavevectors.", "The remaining notes are on the crystal's structure and ground state.", "The crystal lies 8 meV per atom above another structure of this formula, one from OQMD in space group I4/mmm."]}, "run_times": {"this_property": ["r²SCAN relaxation in a fixed cell, 7 runs (10 atoms, 432 k-points): from 10 s (2 steps) to 20 s (4 steps) on 16 vCPUs (AMD EPYC), summing to 89 s.", "r²SCAN DFPT Γ-point phonons with their ground state, 3 runs (10 atoms, 432 k-points): 4.9 to 5.2 min each on 16 vCPUs (AMD EPYC), summing to 15 min.", "Together these used 4.4 vCPU-hours."]}}